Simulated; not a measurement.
{"formula": "Sb2AsS2", "space_group": "C2/m", "property": "point defect", "of": {"defect": "S vacancy", "site": ["S", "4i", 0.3996, 0, 0.0747]}, "method": {"name": "HSE06 supercell at one k-point, with the atoms held where r²SCAN+rVV10 left them after a search in PBEsol, and corrected for its size", "program": "VASP 6.6.1, with our DFT code for the band gap and the permittivities, our DFT code for the step to the valence-band top, and pydefect 0.10.1 for the correction", "known_error": "Seven anion vacancies' levels were 0.5 eV from measured ones on average. Any check of this hybrid's levels against measurement, here or in the notes, used r²SCAN's step from the supercell's highest filled level to the valence-band top. None was repeated with the hybrid's own step, which is used here. That step is calculated in our DFT code, and is taken to be the same in VASP."}, "notes": ["Charges from +2 to −2 were calculated, in a supercell of 50 atoms whose images lie 10.9 Å apart. There, at one mean-value k-point, away from Γ, VASP relaxed 15 defect structures with PBEsol, and then, with r²SCAN+rVV10, the best at each charge that the defect held. A relaxation stops, often at its first step in the second functional, once it is predicted to gain under 4 meV more in the first or 8 meV in the second, and that gain is counted. One that runs out of steps may have up to 50 meV left. The size correction (after Kumagai and Oba) uses a static permittivity of 15 to over 200 by axis. Of two sites it is on the one that is lowest at a charge of 0, by 0.18 eV in PBEsol. Its other charges were started only there, and on another site its levels may differ."], "caution": "Some of these results are doubtful; see the notes after them.", "values": {"host_band_gap_eV": 0.64, "stable_charges": [2, 0], "further_charges_may_be_stable": true, "transition_levels": [{"charges": "+2/0", "above_valence_band_eV": 0.01, "below_conduction_band_eV": 0.63}]}, "structure": {"cell": {"a": 10.886, "b": 3.95, "c": 12.747, "beta": 116.44}, "sites": [["Sb", "4i", 0.0499, 0, 0.3301], ["Sb", "4i", 0.1909, 0, 0.1011], ["As", "4i", 0.3949, 0, 0.5117], ["S", "4i", 0.2037, 0, 0.7369], ["S", "4i", 0.3996, 0, 0.0747]], "relaxed_in": "r²SCAN+rVV10", "starting_structure": "a measured one from the Crystallography Open Database"}, "ground_state": {"method": "r²SCAN+rVV10", "program": "our DFT code", "energy_above_hull_meV_per_atom": 0, "magnetic_order": "none"}, "notes_on_the_results": {"notes": ["VASP then ran HSE06 on three of the defect's structures and on the perfect cell, with the atoms held. Those are the states that were stable in r²SCAN or might become so, and the hybrid hasn't tested any other charge. The valence-band top is the perfect cell's highest level, moved by HSE06's own step from its k-point to the true top, and the gap of 0.6 eV is HSE06's by our DFT code. These values leave out spin–orbit coupling, which narrows the ground state's gap by 0.03 eV. The step from the perfect cell's highest filled level to the valence-band top is 0.44 eV, by two HSE06 runs in our DFT code on r²SCAN+rVV10's structures: the perfect supercell at its one k-point, and the crystal's own cell on a k-mesh. Having only one k-point shifts that level, usually downwards through the exact exchange, and counting the step from it cancels that error.", "As the Fermi level rises through the gap, the defect's charge goes from +2 to 0. (+2/0) lies 0.01 eV above the valence-band top and 0.63 eV below the conduction-band bottom. It takes more than one electron at once, but there the charge +1 lies 0.04 eV higher, so near that a negative U isn't shown. No negative state was found to be stable in the gap.", "Counting from the valence-band top, the study from r²SCAN+rVV10's energies, in the same gap, has no level in the gap.", "At a charge of 0, its 3 nearest Sb (at first 2.44 to 2.82 Å away) move by up to 0.2 Å outwards and 0.3 Å inwards. At a charge of +2, its 3 nearest Sb (at first 2.44 to 2.82 Å away) move by 0.1 to 0.7 Å outwards.", "That near the valence-band top, and at so high a charge, (+2/0) may not lie in the gap at all, given the error of the correction for the cell's size.", "The remaining notes are on the crystal's structure and ground state.", "In r²SCAN+rVV10, a gap as narrow as this crystal's is often half the real one, or less."]}, "run_times": {"this_property": ["Our DFT code, r²SCAN single point, 2 runs (10 atoms): 4 s (36 k-points) and 11 s (180 k-points) on 4 vCPUs (AMD EPYC).", "Our DFT code, r²SCAN single point with band energies (10 atoms, 120 k-points, bands at 169 k-points): 8 s on 16 vCPUs (AMD EPYC).", "Our DFT code, r²SCAN single point with band energies, 4 runs (10 atoms): from 10 s (120 k-points, bands at 10 k-points) to 22 s (108 k-points, bands at 4 k-points) on 4 vCPUs, summing to 54 s.", "Our DFT code, HSE06 single point with band energies (10 atoms, 100 k-points, bands at 3 k-points): 41 min on 16 vCPUs (AMD EPYC).", "Our DFT code, r²SCAN DFPT Γ-point phonons, permittivity and Born charges with their ground state (10 atoms, 180 k-points, 288-point k-mesh for the field's response in a reduced basis): 28 min on 16 vCPUs (AMD EPYC).", "Our DFT code, r²SCAN DFPT Γ-point phonons with their ground state (10 atoms, 735 k-points): 35 min on 16 vCPUs (AMD EPYC).", "pydefect, finite-size charge corrections, 15 runs: 2 to 3 s each on 4 vCPUs (Intel Xeon), summing to 32 s.", "Our DFT code, HSE06 single point of the perfect supercell for the step to the valence-band top (50 atoms, 1 k-point): 9 s on 16 vCPUs (Intel Xeon).", "Our DFT code, HSE06 single point with band edges for the step to the valence-band top (10 atoms, 105 k-points): 20 s on 16 vCPUs (Intel Xeon).", "Its runs, timed or not, include those on the perfect crystal, and the semilocal search for the defect's structures."]}}